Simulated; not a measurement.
{"formula": "CaInGaSn", "space_group": "Pmmm", "property": "Bader charges", "method": {"name": "r²SCAN, with Bader's analysis of the density", "program": "our DFT code", "known_error": "In our tests on over 100 crystals, our DFT code's and VASP's mean charges of an element differed by 0.01 e in the median, and by about 0.3 e at most, in perchlorates, where our DFT code's match a calculation with all the electrons."}, "notes": ["A Bader charge is not an oxidation state: in a salt it's usually smaller, and in an alloy it also counts how the atoms share the space.", "Our own script averages the atoms' charges, and gives any maximum of the density on a bond between two like atoms of a non-metal or metalloid to those atoms.", "Electrons between the atoms, as in an electride, count as an atom's unless the density has a maximum there.", "The values leave out spin–orbit coupling.", "The remaining notes are on the crystal's structure and ground state.", "r²SCAN puts grey tin, the reference for Sn, about 0.1 eV per atom too far below white tin, the metal (against the real difference in Mehl et al., arXiv:2010.07168). So a metal's formation energy can be about 0.1 eV too high for each Sn atom, as our fit to measured intermetallics also finds, with a wide scatter. That changes its energy above the hull only where elemental Sn is a competing phase."], "structure": {"cell": {"a": 4.425, "b": 4.627, "c": 4.733}, "sites": [["Ca", "1a", 0, 0, 0], ["In", "1g", 0, 0.5, 0.5], ["Ga", "1f", 0.5, 0.5, 0], ["Sn", "1d", 0.5, 0, 0.5]], "relaxed_in": "r²SCAN", "starting_structure": "a calculated one from the Alexandria database"}, "values": {"mean_charges_e": {"Ca": 1.31, "In": -0.2, "Ga": -0.45, "Sn": -0.66}, "mean_basin_volumes_Å3": {"Ca": 14.0, "In": 26.7, "Ga": 25.1, "Sn": 31.0}}, "ground_state": {"method": "r²SCAN", "program": "our DFT code", "energy_above_hull_meV_per_atom": 109, "magnetic_order": "none"}, "run_times": {"this_property": ["Our DFT code, r²SCAN single point with Bader charges (4 atoms, 2,178 k-points): 20 s on 4 vCPUs (AMD EPYC)."]}}